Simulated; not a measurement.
{"formula": "Bi5O7(NO3)", "space_group": "P2_1/c", "property": "point defect", "of": {"defect": "Sn on Bi's site", "site": ["Bi", "4e", 0.3018, 0.5613, 0.4132]}, "method": {"name": "r²SCAN supercell at one k-point, searched from several starting structures in PBEsol, relaxed in VASP, given its energies by single points in our DFT code, corrected for its size, and set against HSE06's band edges", "program": "VASP 6.6.1 for the supercells' structures, with our DFT code for their energies, our DFT code for the band edges and the permittivity, and pydefect 0.10.1 for the correction", "known_error": "Twenty donors' levels were 0.15 eV from measured ones on average, but the seven deeper than 0.1 eV were 0.4 off and the worst 1.4; formation energies were 0.5 eV off for Schottky and Frenkel pairs, nearly all in halides, and a like calculation of neutral oxygen vacancies was 0.8 eV off. All those tests but the oxygen vacancies' had VASP's energies for the supercells, and not our DFT code's. The cells weren't relaxed again in our DFT code, which would usually change the energies only slightly."}, "notes": ["Only the nearest neighbours are listed, so longer bonds may be left out. In such a compound of Bi, HSE06's gap may be too wide as well as too narrow, and the levels' depths err with it. The edges' error also passes into the formation energies of charged states, and of those with a shallow or localised carrier."], "caution": "Some of these results are doubtful; see the notes after them.", "structure": {"cell": {"a": 8.644, "b": 23.362, "c": 5.559, "beta": 108.34}, "sites": [["Bi", "4e", 0.0013, 0.2014, 0.1984], ["Bi", "4e", 0.3018, 0.5613, 0.4132], ["Bi", "4e", 0.3476, 0.6879, 0.905], ["Bi", "4e", 0.3478, 0.189, 0.8778], ["Bi", "4e", 0.3622, 0.0615, 0.4013], ["N", "4e", 0.0035, 0.0741, 0.6867], ["O", "4e", 0.0692, 0.6105, 0.9789], ["O", "4e", 0.0685, 0.5302, 0.7821], ["O", "4e", 0.145, 0.7453, 0.6602], ["O", "4e", 0.1496, 0.083, 0.8171], ["O", "4e", 0.1596, 0.234, 0.6006], ["O", "4e", 0.2525, 0.641, 0.529], ["O", "4e", 0.3986, 0.1455, 0.5705], ["O", "4e", 0.4579, 0.5291, 0.7729], ["O", "4e", 0.4805, 0.7427, 0.7164], ["O", "4e", 0.4877, 0.5968, 0.2937]], "relaxed_in": "r²SCAN", "starting_structure": "a measured one from the Crystallography Open Database"}, "values": {"host_band_gap_eV": 3.91, "stable_charges": [1, -1], "transition_levels": [{"charges": "+1/-1", "above_valence_band_eV": 1.88, "below_conduction_band_eV": 2.04}], "formation_energy_with_fermi_level_at_valence_band_top_eV": {"+1": 0.76, "-1": 4.52}, "formation_energy_with_fermi_level_in_mid_gap_eV": 2.56, "growth_for_these_energies": {"chemical_potentials_from_elements_at_0_K_eV": {"Sn": -5.1, "Bi": -2.7}, "in_equilibrium_with": ["N₂ gas at 1000 K and 1 bar", "solid Bi₂O₃ from the Materials Project", "solid Bi₂Sn₂O₇ from OQMD"]}}, "ground_state": {"method": "r²SCAN", "program": "our DFT code", "energy_above_hull_meV_per_atom": 0, "magnetic_order": "none"}, "notes_on_the_results": {"notes": ["Charges from +1 to −1 were calculated, in a supercell of 128 atoms whose images lie 8.7 Å apart. There, at one mean-value k-point, away from Γ, VASP relaxed eleven defect structures with PBEsol, and then, with r²SCAN, the best at each charge that the defect held. A relaxation stops, often at its first step in the second functional, once it is predicted to gain under 4 meV more in the first or 8 meV in the second, and that gain is counted. One that runs out of steps may have up to 50 meV left. The size correction (after Kumagai and Oba) uses a static permittivity of 18 to 24 by axis. Of the two sites on which it settled, it is on the one that is lowest at a charge of −1, by 0.33 eV in PBEsol. Its other charges were started only there, and on another site its levels may differ. Of the five sites that Bi has, only three were calculated.", "Aligned by the mean electrostatic potential, HSE06's valence-band top lies 0.49 eV below r²SCAN's, and its conduction-band bottom 0.41 eV above r²SCAN's, whose gap is 3.01 eV with the supercell's settings. These values leave out spin–orbit coupling, which narrows the ground state's gap by 0.06 eV. Unless it is said below, a deep level stays put while those edges move, so its depth changes by that edge's shift.", "The formation energies and levels are from single points in our DFT code with r²SCAN, at the same k-point, on the structures that VASP relaxed: the perfect cell's and the defect's at charges of +1, 0 and −1, and also as the trapped hole distorts it. The elements' energies are our DFT code's too, as the chemical potentials are. The structures, the spins, the orbitals that decide which states count and the relaxation that follows a capture are VASP's. So are r²SCAN's own gap and band edges above.", "The level (+1/−1) takes more than one electron at once (negative U), and there the charge 0 lies 0.28 eV higher with its hole self-trapped (and its self-interaction taken out).", "At a charge of −1, it has 3 O at 2.07 to 2.18 Å, where Bi had 3 O at 2.06 to 2.16 Å. At a charge of +1, it has 4 O at 1.92 to 2.02 Å, where Bi had 3 O at 2.06 to 2.16 Å, and lies 1.2 Å off the site.", "By these energies the crystal can't form from N₂ and O₂ at 1000 K and 1 bar (−1.03 eV for N and −1.10 eV for O), so the growth that needs the least of those gases is taken, whether or not it is the best.", "The following capture's numbers are only for information, and aren't settled, since one of its two states is never stable. At a charge of 0 the defect can capture an electron from the conduction-band bottom, which frees 2.31 eV. The atoms then move, by 4.9 amu^½ Å in mass-weighted distance, and give 0.88 eV to phonons, so the emission peaks at 1.43 eV. Of that relaxation, 0.16 eV is the correction for the cell's size, mostly for the ions' polarisation beyond it. The motion and its forces are only those within the cell. By the forces that set off that motion, the phonons' mean energy is 53 meV, and so the Huang–Rhys factor is 17. That makes the band 0.51 eV wide at half its height in the cold, and 0.58 eV at 300 K. The two states' parabolas cross 0.58 eV up, which is the classical barrier to capture without light. Any error in HSE06's gap passes into these energies. This capture is at the level (0/−1), 1.60 eV above the valence-band top and 2.31 eV below the conduction-band bottom. That isn't among the levels above, since the state at a charge of 0 misses being stable by 0.28 eV where it comes nearest. In that state the hole traps itself. 45% of its orbital is on one Sn, with 31% in all on three O nearby. The Sn's 3 bonds to O, of 2.07 to 2.18 Å, shorten by between 0.08 and 0.12 Å. The Sn moves 0.22 Å relative to those neighbours.", "It didn't settle on every site, so a lower one may have been missed.", "With the Fermi level at the valence-band top, the formation energy is 2.92 eV at a charge of 0. By these runs that charge is never stable.", "The remaining notes are on the crystal's structure and ground state.", "Without spin–orbit coupling, a wide gap in r²SCAN of an oxide of Bi is typically within about 10% of the measured edge of absorption."]}, "run_times": {"this_property": ["Our DFT code, r²SCAN single point, 2 runs (64 atoms): 11 s (12 k-points) and 36 s (40 k-points) on 16 vCPUs (AMD EPYC).", "Our DFT code, HSE06 single point with band energies (64 atoms, 6 k-points, bands at 1 k-point): 5.1 min on 32 vCPUs (AMD EPYC).", "Our DFT code, r²SCAN single point with band energies (64 atoms, 20 k-points, bands at 4 k-points): 26 s on 16 vCPUs (AMD EPYC).", "Our DFT code, r²SCAN DFPT Γ-point phonons, permittivity and Born charges with their ground state (64 atoms, 12 k-points, further k-points of its own for the field's response): 8.8 min on 16 vCPUs (AMD EPYC).", "Our DFT code, r²SCAN DFPT Γ-point phonons with their ground state (64 atoms, 40 k-points): 58 min on 16 vCPUs (AMD EPYC).", "pydefect, finite-size charge corrections, 17 runs: 2 to 10 s each on 4 vCPUs, summing to 68 s.", "Our DFT code, r²SCAN single point, 5 runs (128 atoms, 1 k-point): from 81 s (charged cell) to 4.1 min (spin-polarised) on 4 vCPUs (Intel Xeon), summing to 14 min.", "Our DFT code, r²SCAN single point with band energies (64 atoms, 20 k-points, bands at 12 k-points): 3.5 min on 4 vCPUs (Intel Xeon).", "Its runs, timed or not, include those on the perfect crystal, and any on an element, but not those behind its hull of competing phases."]}}